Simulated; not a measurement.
{"formula": "Bi2ZnB2O7", "space_group": "Pba2", "property": "the elastic constants, and the bulk, shear and Young's moduli", "method": {"name": "small strains, starting from the crystal as relaxed in PBEsol", "program": "our DFT code", "run_in": "PBEsol", "as_run": ["Our DFT code strained the relaxed crystal, in PBEsol."], "in_general": "The cell is strained slightly along each independent direction, its atoms are relaxed, and the elastic constants are read from the stresses, in the ground state's own method and magnetic order. The moduli are Hill's means for a dense polycrystal at 0 K. They say how a perfect crystal gives at first, and nothing of when it yields or breaks. Our DFT code, VASP or ABINIT gives the forces and stresses, and our own scripts fit the constants to them. Outside our DFT code they also relax the atoms, and they correct VASP's stress for its cutoff."}, "notes": ["Our DFT code strained the relaxed crystal, in PBEsol."], "values": {"bulk_modulus_in_GPa": 102, "shear_modulus_in_GPa": 47, "Young's_modulus_in_GPa": 123}, "structure": {"cell": {"a": 10.795, "b": 10.949, "c": 4.895}, "sites": [["Bi", "4c", 0.0139, 0.1854, 0], ["Bi", "4c", 0.1784, 0.5299, -0.0041], ["Zn", "4c", 0.2414, 0.2578, 0.5095], ["B", "4c", 0.0139, 0.628, 0.4524], ["B", "4c", 0.1164, 0.9791, 0.5001], ["O", "2a", 0, 0, 0.6252], ["O", "2b", 0, 0.5, 0.3601], ["O", "4c", 0.02, 0.6406, 0.7495], ["O", "4c", 0.0883, 0.2985, 0.3281], ["O", "4c", 0.1289, 0.6744, 0.3094], ["O", "4c", 0.135, 0.0197, 0.2414], ["O", "4c", 0.1979, 0.9136, 0.6524], ["O", "4c", 0.1994, 0.1717, 0.8389]], "relaxed_in": "PBEsol", "starting_structure": "a measured one from the Crystallography Open Database"}, "notes_on_the_results": {"notes": ["Elastic constants in GPa (atoms relaxed under strains of about 1%, x along a and y in the plane of a and b): C₁₁ = 170, C₁₂ = 66.8, C₁₃ = 68.7, C₂₂ = 134, C₂₃ = 87.8, C₃₃ = 173, C₄₄ = 56.0, C₅₅ = 54.8, C₆₆ = 46.0.", "A polycrystal, by Hill's mean: bulk modulus 102 GPa, shear modulus 47.2 GPa, Young's modulus 123 GPa, Poisson's ratio 0.30."]}, "run_times": {"this_calculation": ["Our DFT code, PBEsol relaxation in a fixed cell for the elastic constants, 7 runs (48 atoms, 32 k-points): from 35 s (4 steps) to 5.8 min (11 steps) on 16 vCPUs, summing to 20 min."]}}